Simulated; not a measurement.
{"formula": "Sr3WO6", "space_group": "Cc", "property": "spin–orbit splittings at the band edges", "method": {"name": "r²SCAN with spin–orbit coupling", "program": "dft", "known_error": "In our tests on 11 semiconductors with no atom heavier than tellurium, r²SCAN's split-off energies were typically 5% under the measured ones (in Carrier and Wei, arXiv:cond-mat/0403409), while its gaps are usually too narrow, and its spin splittings have had only one test against measurement (Sakano et al., arXiv:1205.3005)."}, "notes": ["The bands, and so the gap, were made self-consistent with spin–orbit coupling, with no atom moved.", "Coordinates of k are in the reciprocal axes of the conventional cell.", "The remaining notes are on the crystal's structure and ground state.", "In a wide-gap oxide of Ti, V, Nb, Ta, Mo or W, the gap in r²SCAN is typically 0 to 15% below the measured edge of absorption, by our tests."], "values": {"r²SCAN_gap_without_the_coupling_eV": 3.53, "r²SCAN_gap_with_the_coupling_eV": 3.48, "valence_top_at": "near k = (0, 0.17, 0)", "conduction_bottom_at": "zone-boundary point k = (0, 1, 0)", "valence_spin_splitting_meV": 5, "valence_spin_splitting_coefficient_α_eV_Å": 0.06, "conduction_spin_splitting_meV": 0, "conduction_spin_splitting_coefficient_α_eV_Å": 0.06}, "structure": {"cell": {"a": 10.074, "b": 17.693, "c": 10.182, "beta": 108.66}, "sites": [["Sr", "4a", 0, 0.0674, 0], ["Sr", "4a", 0.0606, 0.259, 0.8729], ["Sr", "4a", 0.0664, 0.1046, 0.3821], ["Sr", "4a", 0.1001, 0.4251, 0.4006], ["Sr", "4a", 0.3269, 0.4051, 0.124], ["Sr", "4a", 0.335, 0.2645, 0.6063], ["Sr", "4a", 0.3382, 0.0918, 0.1838], ["Sr", "4a", 0.4192, 0.223, 0.9697], ["Sr", "4a", 0.4344, 0.0756, 0.5438], ["W", "4a", 0.2027, 0.0846, 0.7504], ["W", "4a", 0.2052, 0.4179, 0.7557], ["W", "4a", 0.2107, 0.2542, 0.2606], ["O", "4a", 0.0429, 0.382, 0.6104], ["O", "4a", 0.049, 0.0235, 0.7591], ["O", "4a", 0.0768, 0.156, 0.6282], ["O", "4a", 0.0905, 0.4148, 0.8762], ["O", "4a", 0.0923, 0.1701, 0.1723], ["O", "4a", 0.1028, 0.3165, 0.1215], ["O", "4a", 0.1184, 0.2708, 0.393], ["O", "4a", 0.1503, 0.4805, 0.1982], ["O", "4a", 0.2006, 0.137, 0.9156], ["O", "4a", 0.2052, 0.0276, 0.5826], ["O", "4a", 0.2728, 0.316, 0.8165], ["O", "4a", 0.3098, 0.4119, 0.6287], ["O", "4a", 0.3197, 0.1755, 0.3923], ["O", "4a", 0.3421, 0.333, 0.3598], ["O", "4a", 0.3403, 0.0122, 0.8515], ["O", "4a", 0.3435, 0.2375, 0.1661], ["O", "4a", 0.3542, 0.4579, 0.9083], ["O", "4a", 0.3646, 0.1434, 0.7425]], "relaxed_in": "r²SCAN", "starting_structure": "a calculated one from the Materials Project"}, "ground_state": {"method": "r²SCAN", "program": "dft", "energy_above_hull_meV_per_atom": 0, "magnetic_order": "none"}, "notes_on_the_results": {"notes": ["Without the coupling, neither edge is a threefold level that lies clear of the other bands, so no split-off energy is given.", "Spins at the valence edge: the band's two branches lie 5.3 meV apart. The edge lies 0.059 Å⁻¹ from Γ, where time reversal makes them meet, and 1.3 meV higher than the band there. Near Γ they part by 2αk, with a linear coefficient α of 0.06 eV Å along [0 1 0] and next to nothing across it. The spins keep mostly to one axis, roughly along [3 0 2]. Their component along it makes up 99% of their squared length, with each direction of k weighted by its splitting squared. By the same measure, Rashba's pattern makes up 41%.", "Spins at the conduction edge: the band's two branches lie within 1 meV of each other. Near the zone-boundary point k = (0, 1, 0) they part by 2αk, with a linear coefficient α of 0.06 eV Å across [1 0 0] and next to nothing along it. The spins turn the opposite way to k as k goes round the point, in Dresselhaus's pattern. Their component along any one axis makes up at most 73% of their squared length, with each direction of k weighted by its splitting squared. By the same measure, Rashba's pattern makes up 10%."]}, "run_times": {"this_property": ["r²SCAN+SOC single point with band energies (60 atoms, 18 k-points, with a search for the band edges over many further k-points): 5.6 min on 16 vCPUs (AMD EPYC)."]}}